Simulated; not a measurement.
{"formula": "PbLa3I3", "space_group": "I4_132", "property": "optical response and colour of a metal", "method": {"name": "r²SCAN+rVV10", "program": "dft", "known_error": "In our tests on 21 metals, its reflectance near 633 nm missed the measured one by 4 percentage points in the median, but by 19 to 28 in copper, TiN and AuAl₂, and in an earlier test by 38 in VN."}, "notes": ["The spectrum is that of independent particles, without local fields or spin–orbit coupling. The free electrons' damping isn't calculated, but taken as 0.1 eV. The transitions between bands are smeared by 0.1 eV, and their lifetimes, which would smooth peaks and dips, are left out.", "A reflectance is a flat surface's at normal incidence, and the colour is that of its mirror reflection in daylight. They and ε are means over polarisations. The film is free-standing and has that mean ε, and the sunlight is AM1.5G. The sphere is far smaller than the wavelength, and a value for a range is a mean over photon energy.", "r²SCAN+rVV10 misplaces the f levels of La, so the transitions from or to them are unreliable.", "The lowest plasmon is taken as the first energy at which ε₁ rises through zero with an ε₂ under 2, or under 5 if that zero is sharp. The strongest peak of energy loss can lie far higher."], "values": {"unscreened_plasma_energy_of_free_electrons_eV": 1.64, "lowest_plasmon_eV": 1.27, "interband_onset_eV": null, "width_of_clear_window_above_plasmon_eV": 0.0, "reflectance_percent": {"450 nm": 23, "550 nm": 27, "633 nm": 24, "650 nm": 23}, "permittivity_at_633_nm": {"ε1": 4.9, "ε2": 4.8}, "interband_ε2": {"0.5 eV": 42, "0.75 eV": 17, "1 eV": 5.0, "1.25 eV": 2.3, "1.5 eV": 3.0, "2 eV": 4.9, "3 eV": 5.7, "5 eV": 3.8}, "colour_CIELAB": {"L*": 58, "a*": -3, "b*": 3, "C*": 5}, "sunlight_absorbed_by_an_opaque_piece_percent": 67, "daylight_through_a_10_nm_film_percent": 57, "absorption_of_a_small_sphere_in_water_um2_per_um3": {"400 to 700 nm": 16, "700 to 1350 nm": 15}, "mean_interband_ε2_from_800_to_2500_nm": 11}, "structure": {"cell": {"a": 12.936}, "sites": [["Pb", "8a", 0.125, 0.125, 0.125], ["La", "24g", 0.125, 0.1184, 0.3684], ["I", "24h", 0.125, 0.3832, 0.8668]], "relaxed_in": "r²SCAN+rVV10", "starting_structure": "a measured one from the Crystallography Open Database"}, "ground_state": {"method": "r²SCAN+rVV10", "program": "dft", "energy_above_hull_meV_per_atom": 0, "magnetic_order": "none"}, "notes_on_the_results": {"notes": ["With the transitions between bands, the lowest plasmon lies at 1.27 eV, where the mean ε₁ rises through zero and ε₂, with the free electrons' part, is 2.4. With such a loss a zero counts only if its width is under a fifth of its energy, and this one's width is 0.22 eV, which depends on the assumed damping.", "Up to 8 eV, the mean ε₂ of the transitions between bands has local peaks of 5.8 at 2.3 eV, 5.1 at 4.4 eV and 7.4 at 6.8 eV. It is already over 1 at 0.3 eV, the lowest energy that is looked at, so no onset is given. It is over 1 at the plasmon, so no clear window, in which it would stay under 1, opens there.", "Between 0.5 and 5 eV, a small sphere of it in water absorbs with its most prominent peak at 1.15 eV, where its cross-section for each volume is 36 μm² per μm³ and ε is −2.7 + 3.2i. The sphere's plasmon needs ε₁ near −3.5 and a small ε₂."]}, "run_times": {"this_property": ["r²SCAN+rVV10 single point with independent-particle optics (28 atoms, 4×4×4 k-mesh, 624 bands, k·p interpolation between the k-points): 3.3 min on 16 vCPUs (Intel Xeon)."]}}